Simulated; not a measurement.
{"material": "MoIr on O-terminated diamond(001)", "family": "contacts to diamond", "design": {"semiconductor": "diamond", "face": "(001)", "contact": "MoIr", "termination": "O"}, "name": "MoIr on O-terminated diamond(001)", "semiconductor": "diamond", "semiconductor_face": "(001)", "contact": "MoIr", "contact_structure": "relaxed from COD 1523679", "contact_space_group": "Pmma", "spin": "none, so any magnetic order is left out", "terminating_element": "O", "segregated_element": null, "method": "Periodic cells of alternating semiconductor and contact, each with two interfaces and its own orientation of the contact, which takes the strain. The learned potential PET-MAD chose each cell's endings and arrangement. Our DFT code then relaxed all but the semiconductor's middle in r²SCAN (PAW, 480 eV). A barrier joins r²SCAN's Fermi level to the bulk's HSE06 band edges through the electrostatic potential in that middle, with spin–orbit coupling in the valence edge. It and the interface energy are means of the cell's two interfaces. The interface energy is against the bulk semiconductor and the strained contact, whose strain energy is the learned potential's, at the chemical potentials given, which are in the middle of any range that is left free, and against the pure element for any added atoms. That with no reservoir has each cell at the potentials that favour it least, of those that the two crystals allow. A relaxation has settled once its forces are under 0.12 eV/Å and the next step promises under 0.03 eV, or once they are under 0.35 eV/Å and two steps have gained under 0.03 eV.", "check_against_measurements": {"summary": "This method failed its comparison with measurements on such contacts. Against published hole barriers of 38 contacts on bare or terminated diamond, it was 0.62 eV off (root mean square), and 0.31 eV too high on average. The difference between two contacts or terminations was 0.66 eV off, which ties with the 0.67 eV of predicting none. Compounds and interface energies are unchecked. That comparison came before terminated faces were made to keep their order, and a rerun of most of those cases was no better. The calculated gap is 5.30 eV, against a measured 5.47 (as quoted by Baumann and Nemanich, Journal of Applied Physics 83, 2072, 1998). So these values are this method's, and aren't known to be a real contact's.", "properties": {}}, "notes": ["with one cell, the barrier is that of the arrangement found, and another search could give a different one", "the interface energy includes the added atoms' binding, against their own gas or crystal, so it can be negative", "every interface is clean and at 0 K; the search lets the outer 3 to 4 Å of each crystal mix, which for a reactive metal can take up most or all of the contact, as that may be only 11 Å thick", "the search is short and can miss the lowest arrangement, and the barriers have no image lowering or band bending", "the k-mesh is shifted to leave out the zone's centre, so states at a band's very edge aren't sampled; a negative barrier means that the Fermi level lies in the band, and its size is rough", "VASP supplied the band edges' small steps from the k-mesh to the true extrema, and the spin–orbit shift", "each face has one terminating atom for each of its outer atoms, and the search favoured arrangements that keep that layer on it under the contact"], "electron_barrier_eV": 2.52, "hole_barrier_eV": 2.78, "hse06_band_gap_eV": 5.3, "interface_energy_J_per_m2": -0.28, "interface_energy_with_no_reservoir_J_per_m2": -0.17, "values_are": "means over the cells", "cells_without_a_result": 0, "barrier_standard_error_eV": 0.52, "barrier_standard_error_is": "from the 0.52 eV by which such a contact's cells usually scatter", "chemical_potentials_against_the_elements_eV": {"C": 0.0, "Mo": -0.34, "Ir": -0.34}, "cells": [{"contact_face": "(110)", "contact_strains_percent": [4.5, -3.6], "area_angstrom2": 25.4, "formula": "C88Ir10Mo11O8", "electron_barrier_eV": 2.52, "hole_barrier_eV": 2.78, "interface_energy_J_per_m2": -0.28, "rough_electron_barriers_at_the_semiconductors_upper_and_lower_faces_from_the_field_in_its_middle_eV": [2.28, 2.76], "k_mesh": [6, 6, 1], "largest_force_eV_per_angstrom": 0.249, "relaxation_settled": true, "thickest_mixed_layer_angstrom": 0.0, "contact_atoms": 21, "contact_atoms_over_3.6_angstrom_from_the_semiconductors": 17, "structure_from_the_learned_potential": {"lattice_angstrom": [[5.035, 0.0, 0.0], [0.0, 5.035, 0.0], [-2.518, -1.071, 35.272]], "species": ["Ir", "Mo", "Ir", "Mo", "Ir", "Mo", "O", "O", "O", "O", "C", "C", "C", "C", "C", "C", "C", "C", "C", "C", "C", "C", "C", "C", "C", "C", "C", "C", "C", "C", "C", "C", "C", "C", "C", "C", "C", "C", "C", "C", "C", "C", "C", "C", "C", "C", "C", "C", "C", "C", "C", "C", "C", "C", "C", "C", "C", "C", "C", "C", "C", "C", "C", "C", "C", "C", "C", "C", "C", "C", "C", "C", "C", "C", "C", "C", "C", "C", "C", "C", "C", "C", "C", "C", "C", "C", "C", "C", "C", "C", "C", "C", "C", "C", "C", "C", "C", "C", "O", "O", "O", "O", "Mo", "Mo", "Ir", "Mo", "Ir", "Mo", "Ir", "Mo", "Ir", "Mo", "Ir", "Mo", "Ir", "Mo", "Ir"], "cartesian_positions_angstrom": [[0.939, 1.208, -13.82], [0.113, 3.727, -13.868], [2.71, 3.012, -12.692], [3.53, 0.526, -12.628], [1.021, 4.823, -11.626], [0.126, 2.336, -11.541], [3.867, 1.336, -10.234], [1.331, 1.319, -10.146], [0.303, 3.766, -9.832], [2.617, 3.758, -9.604], [4.221, 1.262, -8.918], [0.853, 1.25, -8.854], [1.261, 3.761, -8.857], [3.628, 3.775, -8.758], [3.834, 0.008, -8.028], [1.234, 0.0, -8.018], [3.835, 2.508, -8.018], [1.23, 2.5, -8.006], [2.519, 0.037, -7.151], [2.517, 2.479, -7.141], [0.008, 5.011, -7.089], [5.04, 2.535, -7.081], [2.522, 3.778, -6.259], [2.522, 1.256, -6.227], [5.034, 1.255, -6.213], [0.002, 3.774, -6.207], [1.255, 1.256, -5.334], [3.777, 1.259, -5.33], [3.775, 3.778, -5.342], [1.265, 3.776, -5.343], [1.265, 2.518, -4.45], [3.771, 2.523, -4.448], [3.771, -0.003, -4.448], [1.266, -0.005, -4.449], [2.518, 2.518, -3.561], [2.518, 0.0, -3.561], [0.0, 2.518, -3.561], [0.0, 0.0, -3.561], [2.518, 3.777, -2.67], [2.518, 1.259, -2.67], [0.0, 3.777, -2.67], [0.0, 1.259, -2.67], [3.777, 1.259, -1.78], [3.777, 3.777, -1.78], [1.259, 1.259, -1.78], [1.259, 3.777, -1.78], [3.777, 2.518, -0.89], [3.777, 5.036, -0.89], [1.259, 2.518, -0.89], [1.259, 5.036, -0.89], [0.0, 0.0, 0.0], [0.0, 2.518, 0.0], [2.518, 0.0, 0.0], [2.518, 2.518, 0.0], [0.0, 1.259, 0.89], [0.0, 3.777, 0.89], [2.518, 1.259, 0.89], [2.518, 3.777, 0.89], [1.259, 3.777, 1.78], [1.259, 1.259, 1.78], [3.777, 3.777, 1.78], [3.777, 1.259, 1.78], [1.259, 0.0, 2.67], [1.259, 2.518, 2.67], [3.777, 0.0, 2.67], [3.777, 2.518, 2.67], [2.518, 2.518, 3.561], [2.518, 0.0, 3.561], [5.036, 2.518, 3.561], [5.036, 0.0, 3.561], [5.038, 3.777, 4.446], [-0.003, 1.258, 4.448], [2.515, 3.776, 4.449], [2.512, 1.259, 4.45], [3.777, 1.263, 5.334], [3.783, 3.786, 5.33], [1.249, 1.262, 5.341], [1.253, 3.782, 5.339], [3.786, 2.525, 6.216], [1.243, 2.521, 6.226], [3.782, 0.005, 6.224], [1.253, 0.003, 6.231], [2.52, 2.515, 7.071], [2.521, 0.003, 7.096], [5.031, 0.01, 7.134], [5.027, 2.525, 7.148], [2.512, 3.748, 7.953], [2.51, 1.287, 7.961], [-0.009, 3.812, 8.041], [5.025, 1.242, 8.049], [1.293, 3.784, 8.888], [1.295, 1.259, 8.894], [3.726, 3.782, 8.898], [3.721, 1.254, 8.912], [1.664, 0.007, 9.716], [1.239, 2.523, 9.73], [3.765, 2.522, 9.732], [3.348, 5.031, 9.765], [5.004, 2.511, 10.531], [2.487, 2.54, 10.608], [1.244, 5.016, 11.012], [3.682, 4.981, 11.105], [2.295, 3.961, 12.441], [0.079, 0.308, 12.668], [0.282, 2.661, 13.297], [2.616, 1.7, 14.379], [3.532, 4.265, 14.494], [1.052, 3.647, 15.599], [0.202, 1.103, 15.504], [2.672, 0.414, 16.73], [3.475, 2.881, 16.739], [0.998, 2.226, 17.9], [0.174, 4.737, 17.904], [2.674, 4.041, 19.074], [3.494, 1.524, 19.107], [0.996, 0.792, 20.28], [0.192, 3.348, 20.285]]}, "structure_relaxed_in_r2scan": {"lattice_angstrom": [[5.035, 0.0, 0.0], [0.0, 5.035, 0.0], [-2.501, -1.142, 35.323]], "species": ["Ir", "Mo", "Ir", "Mo", "Ir", "Mo", "O", "O", "O", "O", "C", "C", "C", "C", "C", "C", "C", "C", "C", "C", "C", "C", "C", "C", "C", "C", "C", "C", "C", "C", "C", "C", "C", "C", "C", "C", "C", "C", "C", "C", "C", "C", "C", "C", "C", "C", "C", "C", "C", "C", "C", "C", "C", "C", "C", "C", "C", "C", "C", "C", "C", "C", "C", "C", "C", "C", "C", "C", "C", "C", "C", "C", "C", "C", "C", "C", "C", "C", "C", "C", "C", "C", "C", "C", "C", "C", "C", "C", "C", "C", "C", "C", "C", "C", "C", "C", "C", "C", "O", "O", "O", "O", "Mo", "Mo", "Ir", "Mo", "Ir", "Mo", "Ir", "Mo", "Ir", "Mo", "Ir", "Mo", "Ir", "Mo", "Ir"], "cartesian_positions_angstrom": [[0.93, 1.255, -13.867], [0.119, 3.773, -13.976], [2.708, 3.047, -12.755], [3.507, 0.534, -12.734], [0.98, 4.778, -11.698], [0.092, 2.292, -11.597], [3.854, 1.318, -10.218], [1.307, 1.306, -10.143], [0.267, 3.766, -9.829], [2.582, 3.777, -9.599], [4.208, 1.268, -8.922], [0.854, 1.257, -8.865], [1.278, 3.762, -8.872], [3.651, 3.78, -8.784], [3.821, 0.014, -8.039], [1.221, 0.002, -8.022], [3.827, 2.515, -8.024], [1.223, 2.506, -8.009], [2.511, 0.035, -7.159], [2.515, 2.484, -7.152], [-0.006, 5.01, -7.091], [5.032, 2.544, -7.083], [2.517, 3.778, -6.265], [2.508, 1.259, -6.24], [5.031, 1.259, -6.219], [-0.002, 3.778, -6.203], [1.252, 1.258, -5.335], [3.767, 1.258, -5.342], [3.766, 3.777, -5.343], [1.266, 3.778, -5.344], [1.264, 2.522, -4.451], [3.772, 2.518, -4.452], [3.772, -0.0, -4.452], [1.264, -0.004, -4.45], [2.518, 2.518, -3.561], [2.518, 0.0, -3.561], [0.0, 2.518, -3.561], [0.0, 0.0, -3.561], [2.518, 3.777, -2.67], [2.518, 1.259, -2.67], [0.0, 3.777, -2.67], [0.0, 1.259, -2.67], [3.777, 1.259, -1.78], [3.777, 3.777, -1.78], [1.259, 1.259, -1.78], [1.259, 3.777, -1.78], [3.777, 2.518, -0.89], [3.777, 5.036, -0.89], [1.259, 2.518, -0.89], [1.259, 5.036, -0.89], [0.0, 0.0, 0.0], [0.0, 2.518, 0.0], [2.518, 0.0, 0.0], [2.518, 2.518, 0.0], [0.0, 1.259, 0.89], [0.0, 3.777, 0.89], [2.518, 1.259, 0.89], [2.518, 3.777, 0.89], [1.259, 3.777, 1.78], [1.259, 1.259, 1.78], [3.777, 3.777, 1.78], [3.777, 1.259, 1.78], [1.259, 0.0, 2.67], [1.259, 2.518, 2.67], [3.777, 0.0, 2.67], [3.777, 2.518, 2.67], [2.518, 2.518, 3.561], [2.518, 0.0, 3.561], [5.036, 2.518, 3.561], [5.036, 0.0, 3.561], [5.036, 3.778, 4.449], [0.0, 1.258, 4.448], [2.515, 3.776, 4.453], [2.516, 1.259, 4.453], [3.782, 1.259, 5.339], [3.782, 3.778, 5.338], [1.251, 1.257, 5.343], [1.252, 3.779, 5.344], [3.785, 2.519, 6.226], [1.249, 2.517, 6.23], [3.782, 0.001, 6.23], [1.257, 0.001, 6.237], [2.52, 2.516, 7.085], [2.522, -0.003, 7.109], [5.033, 0.003, 7.139], [5.031, 2.515, 7.15], [2.522, 3.747, 7.971], [2.521, 1.282, 7.972], [0.002, 3.802, 8.046], [5.035, 1.235, 8.057], [1.298, 3.783, 8.897], [1.302, 1.255, 8.905], [3.74, 3.788, 8.911], [3.733, 1.251, 8.925], [1.658, 0.003, 9.749], [1.269, 2.521, 9.742], [3.783, 2.524, 9.74], [3.361, 5.032, 9.796], [5.027, 2.505, 10.533], [2.502, 2.531, 10.615], [1.24, 5.021, 11.022], [3.694, 4.986, 11.113], [2.285, 3.962, 12.502], [0.075, 0.359, 12.711], [0.309, 2.72, 13.362], [2.629, 1.669, 14.385], [3.566, 4.284, 14.536], [1.082, 3.665, 15.633], [0.214, 1.118, 15.521], [2.686, 0.415, 16.745], [3.498, 2.886, 16.761], [1.017, 2.23, 17.912], [0.202, 4.733, 17.904], [2.684, 3.999, 19.076], [3.51, 1.495, 19.104], [1.006, 0.798, 20.281], [0.218, 3.34, 20.268]]}}], "notes_on_the_results": {"notes": ["the search could add or remove atoms at the chemical potentials given, as if from a reservoir, and the interface energy includes what that gained; had the two crystals been their only source, with pure elements left over, the same cells would give −0.17 J/m², or less if those elements reacted in turn"]}, "run_times": ["structure search with the learned potential PET-MAD (117 atoms): 661 s on 16 vCPUs (AMD EPYC).", "r²SCAN relaxation in our DFT code (117 atoms): 664 s on 16 vCPUs (Intel Xeon).", "r²SCAN single point in our DFT code (117 atoms): 321 s on 16 vCPUs (Intel Xeon)."]}